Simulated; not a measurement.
{"material": "amorphous SiO₂/largely crystalline HfO₂ with an oxide layer of 75% Y and 25% W", "family": "dipole layers between amorphous silica and largely crystalline hafnia", "design": {"dopant": "Y", "codopant": "W", "share": 25}, "added_cations_1e14_per_cm2": {"W": 1.81, "Y": 5.44}, "method": "Learned potentials made this structure. NEP89 quenched the two films, and PET-MAD relaxed them, and then, with every mass set to 25 u, melted the middle of the stack at 5000 K, held it at 3200 K for 4.5 ps, cooled it to 1400 K in 9 ps and then to 100 K, and relaxed it. r²SCAN at 500 eV (PAW, Γ point, dipole correction) then relaxed it for up to 12 steps, towards 0.12 eV/Å. Atoms tagged 0 stayed where the potentials put them, and those tagged 2 moved as one body. The undoped stacks' and crystalline oxides' values were calculated beforehand in the DFT code, with the same PAW files. A threshold shift is the vacuum step of a blank, which is the same stack with a layer of HfO₂, less this stack's.", "check_against_measurements": "This method missed its check: for six elements, differences between mean shifts were 0.32 V off, where 0.25 was allowed and predicting no change gives 0.44. That supports a large change's direction, and not its size. The other quantities are unchecked. No measured shift was compared for W. Measured with Y alone, in other stacks: −0.14 V for 0.1 nm of its oxide, and −0.22 V for 0.7 nm (Zheng et al., IEEE Transactions on Electron Devices, 2022).", "limits": "There is no silicon channel, gate metal or fixed charge, and the layer was put at the interface by hand. The potentials have no explicit long-range electrostatics. PET-MAD's energies favour large dipoles more than r²SCAN's do, so it probably exaggerates differences between layers. The slab's free faces can set its gap. The melt's height is fixed by an assumed volume for each oxide, which the added thickness mostly repeats.", "note": "This is one small glass. Its step scatters from glass to glass by 0.6 to 1.2 V, depending on the layer, so only the mean of many is a prediction. A state's shares are as the DFT code divides it among the atoms, and another division would give other shares.", "zero_of_the_shifts": "The blank only adds HfO₂ to HfO₂, which should shift nothing, yet its vacuum step lies 0.26 ± 0.05 V from that of the stack with no layer, for an unknown cause. So the zero of these shifts is unsure by about that much, and those from the blank were mostly more negative than the measured ones.", "threshold_shift_of_all_cells_V": {"mean": -0.401, "standard_error": 0.072, "cells": 128, "mean_from_the_stack_with_no_layer": -0.137}, "r2SCAN": {"vacuum_step_hafnia_less_silica_eV": -0.551, "slab_gap_eV": 2.756, "highest_filled_state_shares": {"Si": 0.0, "O": 0.95, "Hf": 0.05, "Y": 0.0, "W": 0.0}, "lowest_empty_state_shares": {"Si": 0.0, "O": 0.38, "Hf": 0.06, "Y": 0.02, "W": 0.54}, "threshold_shift_V": -1.29, "largest_force_left_eV_per_angstrom": 0.092, "dopants": {"W": {"effective_coordination_number": 5.07, "oxygen_bond_angstrom": 1.888, "share_of_its_oxygens_on_Si": 0.0, "share_of_its_oxygens_on_Hf": 0.75}, "Y": {"effective_coordination_number": 5.24, "oxygen_bond_angstrom": 2.29, "share_of_its_oxygens_on_Si": 0.5, "share_of_its_oxygens_on_Hf": 0.43}}, "Si_O_Si_bridges": 43, "oxygens_on_one_Si": 10, "O_O_bonds": 0}, "structure_from_the_learned_potentials": {"cell_angstrom": [10.5, 10.5, 30.0], "elements": "Si O O O O Si Si O O O Si O Si O O Si Si O Si Si O O O O O O O Si O O Si O O O O O O O Si O Si Si O O Si O Si O O O O Si O O O O Si O O O Si O O Si O O Si O O Si Si Si O O O O Hf O O Hf Hf O O O O O Hf O O O O O Hf O O O Hf O O O O O O Hf O O Hf Hf Hf O O O O O Hf O O Hf Hf Hf O O Hf O O Hf O O O O Hf Hf O O Hf O Hf O Hf Hf O Hf Hf O O O Y W O O O Y O O O O Y O Y Y O O W O O O Y", "tags": "11111010010010001101010101001101001111001001101010010010000111100101101111211121121112111212112221221111212212122111111222222121212211222212222211111111111111111111111", "positions_angstrom": [[9.557, 7.229, 13.967], [5.952, 6.004, 11.815], [3.824, 7.703, 12.081], [7.836, 10.263, 12.138], [3.328, 2.333, 12.55], [1.683, 9.349, 6.11], [9.131, 6.92, 9.746], [3.358, 4.165, 8.706], [4.925, 0.256, 5.867], [8.312, 8.189, 10.339], [9.61, 0.079, 6.294], [5.833, 0.377, 8.334], [3.952, 1.334, 11.453], [0.012, 7.313, 8.986], [5.95, 8.423, 5.538], [5.747, 9.278, 8.604], [8.874, 2.56, 10.087], [5.583, 1.219, 11.633], [7.364, 8.308, 6.382], [6.182, 2.728, 14.62], [2.105, 6.207, 7.953], [0.606, 7.06, 13.519], [8.967, 1.576, 6.116], [0.13, 4.164, 12.475], [4.511, 8.769, 7.659], [5.404, 8.966, 10.178], [7.072, 8.589, 7.965], [4.584, 9.181, 6.064], [9.629, 1.254, 10.747], [1.116, 0.513, 12.63], [1.116, 0.447, 8.415], [3.491, 10.235, 11.652], [8.209, 4.13, 6.806], [3.106, 8.949, 5.387], [5.596, 9.414, 12.853], [3.529, 5.034, 12.307], [7.856, 3.219, 11.146], [7.566, 3.539, 14.57], [8.014, 2.541, 7.038], [8.266, 6.064, 8.707], [8.621, 8.887, 11.769], [0.682, 6.831, 7.581], [0.907, 7.991, 6.503], [10.197, 9.278, 11.715], [4.624, 9.042, 11.601], [1.533, 2.036, 8.4], [6.42, 0.313, 12.694], [8.243, 2.182, 8.61], [1.507, 5.258, 10.368], [2.145, 10.183, 7.422], [6.48, 2.259, 6.63], [0.305, 0.283, 11.275], [10.131, 0.107, 7.852], [10.202, 5.732, 6.925], [5.369, 2.496, 15.999], [7.892, 6.78, 6.213], [8.597, 5.654, 7.157], [3.987, 2.076, 7.44], [8.492, 9.428, 5.974], [9.464, 5.91, 11.006], [3.681, 3.749, 13.29], [3.9, 6.264, 10.002], [10.087, 3.639, 9.85], [5.31, 1.259, 7.071], [0.48, 10.253, 5.416], [3.59, 1.866, 10.0], [3.064, 2.584, 8.638], [1.222, 10.458, 9.955], [6.408, 1.131, 14.112], [2.675, 5.5, 9.273], [4.395, 6.181, 11.554], [0.121, 4.684, 10.969], [0.119, 5.588, 20.899], [2.631, 8.974, 18.197], [1.986, 9.389, 22.8], [2.77, 3.996, 14.578], [7.217, 9.358, 19.48], [3.762, 6.547, 16.977], [8.985, 9.389, 22.798], [1.837, 7.361, 17.004], [1.969, 6.595, 20.55], [3.737, 9.063, 24.612], [5.311, 8.57, 16.039], [9.985, 2.665, 18.981], [8.765, 0.336, 18.856], [1.982, 1.416, 22.598], [0.489, 4.408, 18.032], [0.878, 8.229, 20.416], [3.758, 5.494, 20.944], [5.486, 4.137, 22.798], [7.085, 7.896, 20.814], [8.986, 4.141, 22.801], [5.23, 6.863, 20.461], [3.555, 8.02, 20.478], [3.735, 1.37, 24.552], [0.234, 6.622, 24.563], [3.737, 0.002, 23.082], [8.768, 5.297, 18.7], [7.236, 6.621, 24.558], [1.987, 4.141, 22.797], [8.72, 8.134, 18.868], [7.238, 0.177, 20.986], [3.82, 0.295, 20.888], [5.5, 1.426, 20.4], [0.238, 3.811, 24.611], [5.722, 8.08, 18.634], [5.485, 7.917, 24.188], [0.235, 0.004, 23.082], [9.087, 1.77, 17.312], [7.234, 3.811, 24.613], [0.292, 0.272, 20.964], [0.235, 9.065, 24.611], [8.983, 1.417, 22.601], [7.403, 2.576, 20.488], [7.026, 4.088, 19.291], [5.61, 5.601, 18.729], [5.164, 3.008, 19.189], [9.223, 1.417, 20.471], [8.87, 6.632, 20.35], [8.985, 7.917, 24.189], [8.987, 6.668, 22.604], [3.737, 6.621, 24.56], [5.485, 2.665, 24.188], [5.483, 1.416, 22.602], [0.235, 1.371, 24.554], [2.13, 9.748, 20.173], [7.234, 9.062, 24.612], [2.075, 8.882, 15.511], [5.483, 6.664, 22.604], [5.898, 5.436, 16.17], [8.986, 2.666, 24.187], [1.985, 7.918, 24.192], [1.544, 6.111, 18.646], [3.251, 0.593, 16.417], [0.236, 5.256, 23.089], [5.487, 9.387, 22.796], [3.736, 5.255, 23.087], [7.236, 1.37, 24.559], [8.937, 8.857, 16.878], [7.236, 5.253, 23.086], [1.984, 6.668, 22.607], [1.986, 2.666, 24.184], [7.237, 0.004, 23.085], [3.735, 3.812, 24.612], [5.302, 3.61, 13.56], [9.514, 8.41, 15.051], [0.668, 4.575, 14.536], [5.601, 7.103, 17.015], [0.581, 5.884, 16.361], [8.996, 5.739, 14.339], [0.237, 0.745, 16.461], [5.513, 0.294, 16.583], [8.446, 7.704, 12.853], [0.366, 8.814, 17.378], [1.695, 0.673, 18.707], [7.276, 5.395, 20.891], [8.126, 5.023, 16.294], [2.188, 3.635, 17.697], [1.67, 9.028, 13.4], [4.242, 4.077, 17.364], [7.86, 0.06, 16.565], [7.543, 7.265, 16.716], [1.753, 10.379, 17.094], [9.989, 3.535, 16.386], [5.816, 0.264, 18.754], [7.585, 3.132, 17.538], [7.62, 4.808, 12.523]]}, "structure_after_r2SCAN": {"cell_angstrom": [10.5, 10.5, 30.0], "elements": "Si O O O O Si Si O O O Si O Si O O Si Si O Si Si O O O O O O O Si O O Si O O O O O O O Si O Si Si O O Si O Si O O O O Si O O O O Si O O O Si O O Si O O Si O O Si Si Si O O O O Hf O O Hf Hf O O O O O Hf O O O O O Hf O O O Hf O O O O O O Hf O O Hf Hf Hf O O O O O Hf O O Hf Hf Hf O O Hf O O Hf O O O O Hf Hf O O Hf O Hf O Hf Hf O Hf Hf O O O Y W O O O Y O O O O Y O Y Y O O W O O O Y", "tags": "11111010010010001101010101001101001111001001101010010010000111100101101111211121121112111212112221221111212212122111111222222121212211222212222211111111111111111111111", "positions_angstrom": [[9.859, 7.315, 13.704], [6.079, 6.068, 11.65], [3.963, 7.701, 12.059], [7.909, 10.329, 12.002], [3.534, 2.355, 12.605], [1.683, 9.349, 6.11], [9.136, 6.92, 9.737], [3.358, 4.165, 8.706], [4.925, 0.256, 5.867], [8.353, 8.22, 10.291], [9.61, 0.079, 6.294], [5.833, 0.377, 8.334], [4.02, 1.35, 11.446], [0.012, 7.313, 8.986], [5.95, 8.423, 5.538], [5.747, 9.278, 8.604], [8.906, 2.618, 10.044], [5.656, 1.238, 11.532], [7.364, 8.308, 6.382], [6.506, 2.835, 14.5], [2.105, 6.207, 7.953], [0.855, 7.073, 13.132], [8.967, 1.576, 6.116], [0.22, 4.103, 12.389], [4.511, 8.769, 7.659], [5.455, 8.979, 10.175], [7.072, 8.589, 7.965], [4.584, 9.181, 6.064], [9.696, 1.33, 10.67], [1.192, 0.651, 12.538], [1.116, 0.447, 8.415], [3.566, 10.251, 11.668], [8.209, 4.13, 6.806], [3.106, 8.949, 5.387], [5.708, 9.486, 12.827], [3.714, 5.004, 12.179], [7.908, 3.271, 11.115], [7.901, 3.612, 14.419], [8.014, 2.541, 7.038], [8.266, 6.064, 8.707], [8.691, 8.952, 11.69], [0.682, 6.831, 7.581], [0.907, 7.991, 6.503], [10.252, 9.37, 11.651], [4.715, 9.065, 11.615], [1.533, 2.036, 8.4], [6.523, 0.379, 12.598], [8.243, 2.182, 8.61], [1.531, 5.296, 10.374], [2.145, 10.183, 7.422], [6.48, 2.259, 6.63], [0.357, 0.371, 11.223], [10.131, 0.107, 7.852], [10.202, 5.732, 6.925], [5.753, 2.651, 15.906], [7.892, 6.78, 6.213], [8.597, 5.654, 7.157], [3.987, 2.076, 7.44], [8.492, 9.428, 5.974], [9.486, 5.916, 10.996], [3.97, 3.799, 13.235], [3.912, 6.311, 9.937], [10.096, 3.711, 9.753], [5.31, 1.259, 7.071], [0.48, 10.253, 5.416], [3.563, 1.886, 10.022], [3.064, 2.584, 8.638], [1.273, 10.45, 9.932], [6.633, 1.227, 13.992], [2.675, 5.5, 9.273], [4.512, 6.217, 11.449], [0.148, 4.69, 10.922], [0.648, 5.954, 20.617], [3.118, 9.247, 17.88], [2.527, 9.785, 22.504], [3.144, 4.137, 14.552], [7.748, 9.746, 19.126], [4.26, 6.78, 16.727], [9.526, 9.785, 22.502], [2.344, 7.563, 16.728], [2.503, 6.96, 20.262], [4.278, 9.459, 24.316], [5.785, 8.747, 15.672], [10.49, 2.968, 18.702], [9.298, 0.671, 18.62], [2.523, 1.812, 22.302], [0.966, 4.691, 17.789], [1.402, 8.588, 20.124], [4.306, 5.888, 20.641], [6.026, 4.533, 22.502], [7.615, 8.281, 20.466], [9.527, 4.537, 22.506], [5.767, 7.258, 20.159], [4.09, 8.404, 20.161], [4.276, 1.766, 24.257], [0.776, 7.018, 24.267], [4.278, 0.398, 22.786], [9.298, 5.589, 18.425], [7.777, 7.017, 24.262], [2.528, 4.537, 22.501], [9.219, 8.439, 18.521], [7.766, 0.523, 20.684], [4.326, 0.671, 20.595], [6.019, 1.772, 20.145], [0.779, 4.207, 24.316], [6.239, 8.446, 18.255], [6.026, 8.312, 23.892], [0.776, 0.4, 22.787], [9.559, 2.015, 17.066], [7.775, 4.207, 24.318], [0.835, 0.644, 20.671], [0.776, 9.46, 24.316], [9.524, 1.813, 22.306], [7.933, 2.934, 20.26], [7.531, 4.412, 19.069], [6.167, 5.971, 18.445], [5.671, 3.388, 18.998], [9.751, 1.771, 20.21], [9.4, 6.984, 20.043], [9.526, 8.313, 23.893], [9.528, 7.064, 22.308], [4.278, 7.017, 24.264], [6.026, 3.061, 23.892], [6.024, 1.812, 22.306], [0.776, 1.767, 24.259], [2.645, 10.108, 19.883], [7.775, 9.458, 24.317], [2.523, 9.033, 15.234], [6.024, 7.06, 22.309], [6.351, 5.632, 15.904], [9.527, 3.062, 23.892], [2.526, 8.314, 23.896], [2.015, 6.408, 18.39], [3.629, 0.794, 16.038], [0.777, 5.652, 22.793], [6.028, 9.783, 22.5], [4.278, 5.65, 22.791], [7.777, 1.766, 24.263], [9.428, 9.047, 16.538], [7.777, 5.649, 22.79], [2.525, 7.064, 22.311], [2.527, 3.062, 23.888], [7.778, 0.4, 22.789], [4.276, 4.208, 24.316], [5.608, 3.696, 13.426], [10.07, 8.602, 14.677], [1.028, 4.729, 14.314], [6.104, 7.337, 16.713], [1.073, 6.104, 16.084], [9.333, 5.854, 14.169], [0.594, 0.866, 16.142], [5.859, 0.412, 16.379], [8.562, 7.783, 12.795], [0.846, 8.996, 17.083], [2.139, 0.941, 18.359], [7.812, 5.771, 20.609], [8.546, 5.19, 16.102], [2.672, 3.916, 17.547], [1.745, 9.147, 13.268], [4.705, 4.342, 17.159], [8.255, 0.176, 16.418], [8.041, 7.462, 16.378], [2.171, 10.576, 16.781], [10.456, 3.751, 16.141], [6.284, 0.614, 18.503], [8.062, 3.362, 17.344], [7.734, 4.9, 12.455]]}, "run_times": ["melt and quench of 2 cells with the learned potential PET-MAD, 64 runs (167 atoms): 2,083 to 6,681 s each on 4 vCPUs (AMD EPYC, Intel Xeon).", "r²SCAN relaxation, 128 runs (167 atoms): 107 to 625 s each on 16 vCPUs (AMD EPYC, Intel Xeon).", "HSE06 single point, 4 runs (167 atoms): 434 to 575 s each on 16 vCPUs (AMD EPYC)."]}